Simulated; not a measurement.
{"formula": "Mn2SnS4", "space_group": "Cmmm", "property": "refractive index and optical absorption", "method": {"name": "r²SCAN by independent particles, moved to HSE06's gap, without excitons, local fields, phonons or spin–orbit coupling", "program": "dft", "known_error": "We have no test on magnets, and in our tests on 54 other crystals with direct gaps over 1.2 eV, it missed the refractive index measured below the gap by 3% on average."}, "notes": ["In a magnet one shift for all transitions is crude, and those within an ion's own shell, which colour many such crystals, are missing.", "The onsets share the error of HSE06's gap. In our tests on eight chalcogenides of divalent manganese, HSE06 missed the measured gap by 0.3 eV on average, and was about 1 eV too narrow in the one oxide.", "Coordinates of k are in the reciprocal axes of the conventional cell.", "The remaining notes are on the crystal's structure and ground state.", "r²SCAN can choose the wrong magnetic order, or give one to a crystal that really has none."], "caution": "Some of these results are doubtful; see the notes after them.", "structure": {"cell": {"a": 7.362, "b": 10.432, "c": 3.666}, "sites": [["Mn", "4e", 0.25, 0.25, 0], ["Sn", "2c", 0.5, 0, 0.5], ["S", "4g", 0.2564, 0, 0], ["S", "4j", 0, 0.2559, 0.5]], "relaxed_in": "r²SCAN", "starting_structure": "a calculated one from the Materials Project"}, "values": {"refractive_index_at_long_wavelengths": 2.61, "electronic_permittivity": 6.79, "refractive_index_at_589_nm": 2.79, "refractive_index_at_589_nm_by_polarisation": {"along a": 2.75, "along b": 2.79, "along c": 2.82}, "birefringence_at_long_wavelengths": 0.058, "birefringence_at_589_nm": 0.065, "abbe_number": null, "onset_of_direct_absorption_at_1_per_μm_eV": 2.48, "onset_above_band_gap_eV": 1.04, "onset_of_direct_absorption_at_10_per_μm_eV": 3.38, "direct_absorption_at_589_nm_per_μm": 0.14, "efficiency_of_an_ideal_solar_cell_0.5_μm_thick_by_direct_absorption_percent": 8.0}, "ground_state": {"method": "r²SCAN", "program": "dft", "energy_above_hull_meV_per_atom": 19, "magnetic_order": "antiferromagnetic"}, "notes_on_the_results": {"notes": ["Every transition is moved up by 0.90 eV, which makes the least direct gap 1.95 eV, as in HSE06. The band gap in HSE06 is 1.44 eV, and without phonons nothing is absorbed between the two.", "The transition across r²SCAN's least direct gap, at the zone-boundary point k = (0, 1, 0.5), is forbidden or nearly so: its Kane energy 2|p|²/m is under 0.01 eV. The first transition at that point whose mean Kane energy is 1 eV or more lies 2.41 eV higher.", "Direct absorption that is under 1 per μm, but can still matter in a thick piece, begins at the least direct gap of 1.95 eV.", "Some polarisation reaches 1 per μm at 2.43 eV, and at 2.52 eV all of them do, a spread of 0.08 eV. By axis, it is first reached at 2.45 eV along a, 2.43 eV along b and 2.52 eV along c.", "Up to 9 eV, the mean ε₂, smoothed, has peaks of 9.6 at 4.8 eV and 11 at 7.4 eV.", "Light of 589 nm lies above the direct gap, so the index there is the real part of a complex one, which we haven't tested and which can change fast with the wavelength. The mean index rises by 0.1689 from 656 to 486 nm, for an Abbe number of 10.6, which doesn't count, since the crystal absorbs at or near those wavelengths.", "Sunlight (AM1.5G) offers 31.2 mA/cm² above the band gap of 1.44 eV, of which a film 500 nm thick on a mirror, with no reflection at its front, absorbs 7.9. With only the radiative loss of a perfect absorber with that gap, a film's efficiency would be 8.0%. That counts only direct absorption. With so indirect a gap a real film also absorbs with a phonon's help, as silicon does, and could be far more efficient.", "The remaining notes are on the crystal's structure and ground state.", "Without a U, the gap in r²SCAN of a compound with moments on an open d shell can be several times too narrow."]}, "run_times": {"this_property": ["HSE06 single point with band energies (7 atoms, 54 k-points, bands at 4 k-points, spin-polarised): 74 s on 16 vCPUs (AMD EPYC).", "r²SCAN single point with independent-particle optics, 2 runs (7 atoms, 250 k-points, spin-polarised): 46 s (1 k-point for the optics, 21 empty bands) and 6.9 min (38 empty bands) on 4 vCPUs (AMD EPYC).", "Together these used 50 vCPU-minutes."]}}